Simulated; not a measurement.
{"formula": "CaSiO3", "space_group": "P2_1/c", "property": "point defect", "of": {"defect": "Ca vacancy", "site": ["Ca", "4e", 0.0289, 0.1246, 0.2527]}, "method": {"name": "HSE06 supercell at one k-point, with the atoms held where r²SCAN left them after a search in PBEsol, and corrected for its size", "program": "VASP 6.6.1, with our DFT code for the band gap and the permittivities, and pydefect 0.10.1 for the correction", "known_error": "This sort of defect wasn't checked systematically, but donors' levels deeper than 0.1 eV were 0.3 eV from measured ones on average, and anion vacancies' 0.5 eV; it binds localised holes less deeply than our study in r²SCAN, by up to 2 eV in the widest gaps."}, "notes": ["Only the nearest neighbours are listed, so longer bonds may be left out.", "The remaining notes are on the crystal's structure and ground state.", "The gap in r²SCAN is typically 20 to 30% too narrow, by our tests."], "caution": "Some of these results are doubtful; see the notes after them.", "values": {"host_band_gap_eV": 6.71, "stable_charges": null, "transition_levels": [{"charges": "+2/+1", "above_valence_band_eV": 0.93, "below_conduction_band_eV": 5.78}, {"charges": "+1/-2", "above_valence_band_eV": null, "below_conduction_band_eV": null}]}, "structure": {"cell": {"a": 7.075, "b": 7.32, "c": 15.417, "beta": 95.51}, "sites": [["Ca", "4e", 0.0289, 0.1246, 0.2527], ["Ca", "4e", 0.2601, 0.6266, 0.5998], ["Ca", "4e", 0.2632, 0.1218, 0.602], ["Si", "4e", 0.2306, 0.1584, 0.9075], ["Si", "4e", 0.2306, 0.5924, 0.9076], ["Si", "4e", 0.4434, 0.6238, 0.3015], ["O", "4e", 0.0346, 0.6392, 0.8494], ["O", "4e", 0.0358, 0.1124, 0.8479], ["O", "4e", 0.2337, 0.1223, 0.0092], ["O", "4e", 0.2369, 0.6278, 0.0099], ["O", "4e", 0.2725, 0.1242, 0.39], ["O", "4e", 0.2997, 0.6238, 0.2144], ["O", "4e", 0.3299, 0.1253, 0.201], ["O", "4e", 0.4063, 0.6967, 0.8644], ["O", "4e", 0.4076, 0.0556, 0.8642]], "relaxed_in": "r²SCAN", "starting_structure": "a measured one from the Crystallography Open Database"}, "ground_state": {"method": "r²SCAN", "program": "our DFT code", "energy_above_hull_meV_per_atom": 0, "magnetic_order": "none"}, "notes_on_the_results": {"notes": ["Charges from +4 to −2 were calculated, in a supercell of 120 atoms whose images lie 10.2 Å apart. There, at one mean-value k-point, away from Γ, VASP relaxed 54 defect structures with PBEsol, and then, with r²SCAN, the best at each charge that the defect held. A relaxation stops, often at its first step in the second functional, once it is predicted to gain under 4 meV more in the first or 8 meV in the second, and that gain is counted. One that runs out of steps may have up to 50 meV left. The size correction (after Kumagai and Oba) uses a static permittivity of 6.8 to 7.3 by axis. Of three sites it is on the one that is lowest at a charge of −2, by 0.20 and 0.59 eV in PBEsol. Its other charges were started only there, and on another site its levels may differ.", "VASP then ran HSE06 on five of the defect's structures and on the perfect cell, with the atoms held. Those are the states that were stable in r²SCAN or might become so, and the hybrid hasn't tested any other charge. The valence-band top is the perfect cell's highest level, moved by r²SCAN's step from its k-point to the true top, and the gap of 6.7 eV is HSE06's by our DFT code.", "The study in r²SCAN has these doubts. The closed shell at a charge of 0 came out unstable beside a stable open one, from whose structure it wasn't started. So a lower form or spin of it may have been missed, and its energy and levels aren't settled. By this method a hole also traps itself in the perfect crystal, by 1.19 eV, so no more than the rest of its depth binds it to the defect. The hybrid ran only on its structures, so a level beside a charge of 0 isn't settled here either.", "As the Fermi level rises through the gap, the defect's charge seems to go from +2 to +1, then −2. (+2/+1) lies 0.93 eV above the valence-band top and 5.78 eV below the conduction-band bottom. (+1/−2) isn't settled, and came out 1.67 eV above the valence-band top and 5.04 eV below the conduction-band bottom. It takes more than one electron at once (negative U), and there the charge 0 lies 0.47 eV higher and −1 lies 0.18 eV higher.", "Counting from the valence-band top, the study from r²SCAN's energies, in the same gap, has (+2/+1) at 0.83 eV; (+1/−1) unsettled at 1.16 eV; (−1/−2) at 2.51 eV. That study's energy at a charge of −1 isn't plain r²SCAN's, whose self-interaction tends to spread a carrier. The trapped hole's energy is taken from its orbital, as calculated in the same structure without that carrier. Not all of that study's levels are settled.", "At a charge of −2, its 7 nearest O (at first 2.34 to 2.60 Å away) move by up to 0.3 Å outwards. At a charge of +1, with one unpaired electron and 77% of the atoms' spin on one O, one O atom nearby moves 3.2 Å, into the empty site, and then has 1 O at 1.38 Å, while one other O atom moves 3.2 Å towards the site. At a charge of +2, one O atom nearby moves 3.5 Å, into the empty site, and then has 1 O at 1.46 Å and 1 Si at 1.71 Å, while one other O atom moves 2.4 Å, and 3 atoms have between them formed 2 O–O bonds of 1.47 Å.", "At a charge of +2, HSE06 leaves a force of 1.4 eV/Å, net of any in the perfect cell, on an atom, so that state might gain up to some tenths of an eV by relaxing. With self-interaction taken out, the study in r²SCAN traps a hole 2.51 eV from the valence-band top, at a charge of −1. Methods can differ by half an eV or more on such a carrier, even on one structure.", "At a charge of +4 at least one starting structure didn't settle, or rearranged the whole cell, and is left out. At a charge of 0 or above, the vacancy's holes can bond the anions around it in many ways. So further starting structures brought those anions together, or moved one towards the empty site. The most promising new structures, if any, were also relaxed in r²SCAN, and count where it finds them clearly lower. A still lower one isn't ruled out.", "In the study in r²SCAN, the last hole at a charge of +2 is bound hardly more deeply, if at all, than one that traps itself in the perfect crystal, which gains 1.19 eV with its self-interaction avoided. So it may belong or pass to the host, and that charge may not be stable. HSE06 often makes so wide a gap too narrow, by a few tenths of an eV or, in the widest, by over 2 eV, so levels may lie further from one edge or both than is given, and one just inside the true gap may be missed."]}, "run_times": {"this_property": ["Our DFT code, r²SCAN single point (60 atoms, 18 k-points): 12 s on 16 vCPUs (AMD EPYC).", "Our DFT code, HSE06 single point with band energies (60 atoms, 8 k-points, bands at 1 k-point): 2.9 min on 32 vCPUs (AMD EPYC).", "Our DFT code, r²SCAN single point with band energies (60 atoms, 24 k-points, bands at 4 k-points): 21 s on 16 vCPUs (AMD EPYC).", "Our DFT code, r²SCAN DFPT Γ-point phonons, permittivity and Born charges with their ground state (60 atoms, 18 k-points, further k-points of its own for the field's response): 5.3 min on 16 vCPUs (AMD EPYC).", "pydefect, finite-size charge corrections, 57 runs: 2 to 10 s each on 4 vCPUs (AMD EPYC), summing to 3.0 min.", "Its runs, timed or not, include those on the perfect crystal, and the semilocal search for the defect's structures."]}}